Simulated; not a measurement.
{"formula": "La2Zn2InGa", "space_group": "P3m1", "property": "plasma frequency and Fermi velocity", "method": {"name": "r²SCAN", "program": "The DFT code and BoltzTraP2 26.3.1", "known_error": "In our tests on 28 metals, its plasma frequencies missed the measured ones by 13% in the median and were mostly too high, most of all in the magnets Fe and FeSn, at 1.7 and 2.6 times the measured."}, "notes": ["BoltzTraP2 interpolated the bands from 415 irreducible k-points. The sums over the Fermi surface are at 300 K, without spin–orbit coupling. The plasma frequency is Drude's, unscreened. All electrons are taken to have one mean free path λ, which isn't calculated. Correlations that make electrons heavier are left out."], "caution": "Some of these results are doubtful; see the notes after them.", "structure": {"cell": {"a": 4.666, "c": 7.791}, "sites": [["La", "1a", 0, 0, 0], ["La", "1a", 0, 0, 0.4853], ["Zn", "1b", "1/3", "2/3", 0.2082], ["Zn", "1c", "2/3", "1/3", 0.6947], ["In", "1b", "1/3", "2/3", 0.7682], ["Ga", "1c", "2/3", "1/3", 0.2764]], "relaxed_in": "r²SCAN", "starting_structure": "a calculated one from the Open Quantum Materials Database"}, "values": {"plasma_frequency_eV": 1.33, "rms_fermi_velocity_1e5_m_per_s": 4.02, "resistivity_times_mean_free_path_1e-16_ohm_m2": 134, "lowest_plasma_frequency_eV": 0.74, "highest_plasma_frequency_eV": 1.54, "resistivity_times_mean_free_path_along_best_axis_1e-16_ohm_m2": 104, "resistivity_times_mean_free_path_along_worst_axis_1e-16_ohm_m2": 311}, "ground_state": {"method": "r²SCAN", "program": "dft", "energy_above_hull_meV_per_atom": 13, "magnetic_order": "none"}, "notes_on_the_results": {"notes": ["The plasma frequency is 1.54 eV in the ab plane and 0.74 along c, with a root mean square of 1.33. On their own k-mesh, these sums have 0.10 states per eV and atom at the Fermi level.", "The resistivity times λ is 104 × 10⁻¹⁶ Ω m² in the ab plane and 311 along c, with a harmonic mean of 134.", "In this method it has few carriers, whose number rests on a slight overlap of the bands, so these figures are only rough."]}, "run_times": {"this_property": ["r²SCAN single point with band energies, 2 runs (6 atoms, 375 k-points): 19 s (bands at 72 k-points) and 23 s (bands at 173 k-points) on 4 vCPUs (AMD EPYC).", "r²SCAN single point with band energies, 3 runs (6 atoms, 375 k-points): from 11 s (bands at 320 k-points) to 16 s (bands at 415 k-points) on 16 vCPUs (AMD EPYC), summing to 39 s.", "BoltzTraP2, band interpolation and Boltzmann transport, 3 runs (6 atoms): from 3 s (6 bands, 72 irreducible k-points) to 6 s (5 bands, 415 irreducible k-points) on 4 vCPUs (Intel Xeon), summing to 12 s.", "Together these used 14 vCPU-minutes."]}}